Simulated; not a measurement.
{"formula": "C12H4N2S2", "space_group": "P-1", "property": "orbital make-up of the electronic states", "method": {"name": "r²SCAN+rVV10, with Löwdin's projections of the states", "program": "our DFT code", "known_error": "In our tests on 61 crystals, our DFT code and VASP agreed within 0.05 eV on a centre and 1 point on a share nine times in ten, but another choice of orbitals often changes a share by 10 to 60% of itself, and typically moves a centre by 0.1 eV, or by 0.3 for an early metal's d and 0.7 for a metal's p."}, "notes": ["Our DFT code projects the states on free atoms' orbitals, made orthogonal by Löwdin's method, and our own script averages over energy, so counts and shares are approximate.", "A shell's centre is the mean energy of the middle 80% of its filled states, over all its element's atoms, and its marks are the means around their 10% and 90% points. Its count includes its share of the bonds, so a formally empty shell has one too.", "Energies are from the valence-band top, and states are counted down to −12 eV. A shell may have gaps between its marks, so its centre is a mean and needn't be a level. Weight in a distant band can pull a mark far out, and the centre too.", "The shares of the highest filled and the lowest empty state are means over any states that are degenerate with them. Those within 0.3 eV can differ, since a flatter band nearby can outweigh that state.", "The rest of the states lies in shells that aren't named, such as most elements' outer s, or in no orbital, as between the atoms."], "caution": "Some of these results are doubtful; see the notes after them.", "values": {"filled_shells": {"C 2p": {"electrons_per_atom": 2.6, "centre_eV": -5.7, "lower_mark_eV": -10.1, "upper_mark_eV": -1.8}, "H 1s": {"electrons_per_atom": 0.7, "centre_eV": -7.1, "lower_mark_eV": -10.3, "upper_mark_eV": -4.7}, "N 2p": {"electrons_per_atom": 3.5, "centre_eV": -4.61, "lower_mark_eV": -5.7, "upper_mark_eV": -3.2}, "S 3p": {"electrons_per_atom": 3.6, "centre_eV": -4.47, "lower_mark_eV": -8.4, "upper_mark_eV": -1.8}}, "shares_within_0.3_eV_of_the_valence_band_top_percent": {"C 2p": 98, "S 3p": 1, "the rest": 1}, "shares_within_0.3_eV_of_the_conduction_band_bottom_percent": {"C 2p": 65, "S 3p": 18, "N 2p": 16, "the rest": 2}, "shares_of_the_highest_filled_state_percent": {"C 2p": 98, "S 3p": 1, "the rest": 1}, "shares_of_the_lowest_empty_state_percent": {"C 2p": 63, "S 3p": 18, "N 2p": 17, "the rest": 2}}, "structure": {"cell": {"a": 3.757, "b": 7.729, "c": 16.859, "alpha": 98.76, "beta": 94.82, "gamma": 95.57}, "sites": [["C", "2i", 0.0171, 0.3092, 0.1457], ["C", "2i", 0.044, 0.6246, 0.7741], ["C", "2i", 0.0743, 0.2772, 0.2855], ["C", "2i", 0.1878, 0.4687, 0.7544], ["C", "2i", 0.2029, 0.4167, 0.5932], ["C", "2i", 0.2419, 0.384, 0.6736], ["C", "2i", 0.2886, 0.2773, 0.5404], ["C", "2i", 0.2982, 0.3515, 0.8096], ["C", "2i", 0.3261, 0.3449, 0.8933], ["C", "2i", 0.3623, 0.2204, 0.6798], ["C", "2i", 0.4001, 0.2013, 0.7639], ["C", "2i", 0.4497, 0.1914, 0.9092], ["H", "2i", 0.1197, 0.5357, 0.5746], ["H", "2i", 0.2585, 0.4451, 0.9399], ["H", "2i", 0.285, 0.2619, 0.4755], ["H", "2i", 0.4995, 0.1502, 0.9671], ["N", "2i", 0.0758, 0.2539, 0.0809], ["N", "2i", 0.1806, 0.1968, 0.3333], ["S", "2i", 0.4156, 0.1079, 0.5884], ["S", "2i", 0.4702, 0.9437, 0.1769]], "relaxed_in": "r²SCAN+rVV10", "starting_structure": "a measured one from the Crystallography Open Database"}, "ground_state": {"method": "r²SCAN+rVV10", "program": "our DFT code", "energy_above_hull_meV_per_atom": 380, "magnetic_order": "none"}, "notes_on_the_results": {"notes": ["What a shell has below the lowest energy that is counted, as in the 2s bands of N, O and F, is left out, so its count can be short. That limit may run through a band here, so the marks and centres of C 2p and H 1s may depend on it.", "The remaining notes are on the crystal's structure and ground state.", "In r²SCAN+rVV10, a gap as narrow as this crystal's is often half the real one, or less."]}, "run_times": {"this_property": ["Our DFT code, r²SCAN+rVV10 single point with density of states (40 atoms, 96 k-points, 480-point k-mesh for the density of states): 1.9 min on 16 vCPUs (AMD EPYC)."]}}